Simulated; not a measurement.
{"formula": "KCeAuSe3", "space_group": "Cmcm", "property": "effective masses", "method": {"name": "r²SCAN+rVV10 without spin–orbit coupling or phonons, as the bare bands' conductivity masses, averaged over each edge's carriers at 300 K", "program": "The DFT code and BoltzTraP2 26.3.1"}, "notes": ["A carrier's mass is the harmonic mean over directions.", "The distance to the next band is the least at one k-point, among the states within 0.1 eV of the edge.", "A density-of-states mass gives the effective density of states at 300 K, and can lie under the conductivity mass where a band isn't parabolic.", "Spin–orbit coupling on its heavy atoms can change the masses markedly.", "Values are capped at 50 mₑ. A heavier mass is only rough, and the interpolation's noise can make it far too light.", "Coordinates of k are in the reciprocal axes of the conventional cell.", "The remaining notes are on the crystal's structure and ground state.", "r²SCAN leaves the 4f electron of trivalent Ce at the Fermi level, which can make an insulator a metal. A partly filled 4f shell has several states in r²SCAN, and a calculation can end in one that is up to 0.1 eV per atom above the lowest.", "With spin–orbit coupling a gap in r²SCAN+rVV10 is usually too narrow, so it needn't be nearer the real one than the gap without."], "caution": "Some of these results are doubtful; see the notes after them.", "values": {"electron_mass_mₑ": 45, "electron_masses_by_direction_mₑ": {"along a": 18, "along c": "over 50", "along b": "over 50"}, "electron_density_of_states_mass_mₑ": 33, "effective_density_of_conduction_states_at_300_K_per_cm3": 4.8e+21, "conduction_bottom_at": "zone-boundary point k = (0.5, 0.5, 0)", "distance_to_the_next_conduction_band_eV": 0.0, "hole_mass_mₑ": 1.3, "hole_masses_by_direction_mₑ": {"along a": 0.54, "along c": 2.2, "along b": "over 50"}, "hole_density_of_states_mass_mₑ": 3.0, "effective_density_of_valence_states_at_300_K_per_cm3": 1.3e+20, "valence_top_at": "Γ", "distance_to_the_next_valence_band_eV": 0.1}, "structure": {"cell": {"a": 4.197, "b": 14.328, "c": 10.762}, "sites": [["K", "4c", 0, 0.2495, 0.25], ["Ce", "4a", 0, 0, 0], ["Au", "4c", 0, 0.5417, 0.25], ["Se", "4c", 0, 0.9271, 0.25], ["Se", "8f", 0, 0.3661, 0.5468]], "relaxed_in": "r²SCAN+rVV10", "starting_structure": "a calculated one from the Alexandria database"}, "ground_state": {"method": "r²SCAN+rVV10", "program": "dft", "energy_above_hull_meV_per_atom": 3, "magnetic_order": "none"}, "notes_on_the_results": {"notes": ["Electrons, whose edge lies at the zone-boundary point k = (0.5, 0.5, 0): 18.4 mₑ along a, 88 along c and 1100 along b, with a harmonic mean of 45.0. Their density-of-states mass, with all bands and valleys, is 33.0 mₑ. At the edge's own wavevector, the next band lies 0.02 eV higher. Among the states within 0.1 eV of the edge, that vertical distance falls to zero.", "Holes, whose edge lies at Γ: 0.54 mₑ along a, 2.25 along c and 260 along b, with a harmonic mean of 1.30. Their density-of-states mass, with all bands and valleys, is 3.01 mₑ. At the edge's own wavevector, the next band lies 0.23 eV lower. Among the states within 0.1 eV of the edge, that vertical distance falls to about 0.10 eV.", "The gap of these bands, 0.70 eV, is well under HSE06's with spin–orbit coupling, 1.23, so their edges may be other states than the real ones, or have other shapes.", "The conduction band may be cerium's 4f, which r²SCAN misplaces.", "The remaining notes are on the crystal's structure and ground state.", "At its size, the gap in r²SCAN+rVV10 is typically 20 to 40% too narrow, by our tests, and can be under half the real one.", "Its Ce comes out tetravalent, with no moment, which is doubtful in a compound without N, O, F or Cl: in our tests Ce was trivalent in all 30 such compounds that had a gap and a measured structure, though most of their formulas ask for that. So the real crystal, if it exists, may have moments on Ce, and then a narrower gap or none, whatever the method's usual error."], "on_the_method": {"known_error": "We have no test on bands as narrow as its electrons', whose masses depend strongly on the functional, and whose real carriers often hop as small polarons."}}, "run_times": {"this_property": ["r²SCAN+rVV10 single point with band energies, 6 runs (12 atoms, 80 k-points): from 9 s (bands at 42 k-points) to 21 s (bands at 320 k-points) on 16 vCPUs (AMD EPYC), summing to 91 s.", "r²SCAN+rVV10 single point with band energies (12 atoms, 80 k-points, bands at 1 k-point): 29 s on 4 vCPUs (Intel Xeon).", "BoltzTraP2, band interpolation and Boltzmann transport (12 atoms, 18 bands, 608 irreducible k-points): 24 s on 4 vCPUs (AMD EPYC).", "Together these used 28 vCPU-minutes."]}}